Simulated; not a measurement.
{"formula": "Sb4Se3S3", "space_group": "Pmc2_1", "property": "dielectric response", "method": {"name": "r²SCAN perturbation theory for the field, and r²SCAN+rVV10 finite displacements for the vibrations, at 0 K", "program": "dft", "known_error": "In our tests against measurements, in r²SCAN, electronic permittivities of main-group and closed-shell compounds were typically 4% too high (65 crystals), and static ones over 40 were from 6 to 130% too high, the largest worst (8, mostly measured at room temperature)."}, "notes": ["In our tests on crystals that have gaps under 1.5 eV and no Pb or Bi, the electronic permittivity was up to 40% off.", "The indices and the reflectance, at normal incidence, hold well below the gap and above the vibrations, and the polarisability is by Clausius and Mossotti's relation. A single permittivity is a mean over directions, and the single index and the reflectance follow from the mean electronic permittivity. The principal indices are listed lowest first, and the birefringence is their spread.", "Tensors have x along a and y in the plane of a and b, and a Born tensor is that of the atom at its site's listed position, with a row for each direction of the field. An element's sites are numbered in the structure's order.", "The listed frequencies are harmonic, at Γ and transverse, with each degenerate set given once. Stability away from Γ wasn't calculated.", "The static permittivity is for a cell that keeps its shape, so it leaves out any part from a piezoelectric strain.", "The values leave out spin–orbit coupling.", "The remaining notes are on the crystal's structure and ground state.", "Without spin–orbit coupling, a narrow gap in r²SCAN+rVV10 of a compound of Sb, Te, Hg or Tl can be too wide as well as too narrow."], "caution": "Some of these results are doubtful; see the notes after them.", "structure": {"cell": {"a": 3.913, "b": 11.407, "c": 11.611}, "sites": [["Sb", "2a", 0, 0.0885, 0], ["Sb", "2a", 0, 0.2937, 0.3222], ["Sb", "2b", 0.5, 0.2098, 0.6225], ["Sb", "2b", 0.5, 0.4212, 0.9395], ["Se", "2a", 0, 0.049, 0.6869], ["Se", "2a", 0, 0.3815, 0.5285], ["Se", "2b", 0.5, 0.1233, 0.4152], ["S", "2a", 0, 0.3099, 0.8472], ["S", "2b", 0.5, 0.1968, 0.0932], ["S", "2b", 0.5, 0.4454, 0.2651]], "relaxed_in": "r²SCAN+rVV10", "starting_structure": "a calculated one from the Materials Project"}, "values": {"static_permittivity": 80.2, "electronic_permittivity": 13.5, "ionic_permittivity": 66.7, "refractive_index": 3.68, "principal_refractive_indices": [3.007, 3.867, 4.072], "birefringence": 1.066, "reflectance_below_the_gap": 0.328, "electronic_polarisability_Å3_per_formula_unit": 49.9, "static_permittivity_tensor": [[123, 0, 0], [0, 105, 0], [0, 0, 12.0]], "electronic_permittivity_tensor": [[16.6, 0, 0], [0, 15.0, 0], [0, 0, 9.04]], "born_charges_e": [{"site": "Sb1", "mean": 4.77, "tensor": [[5.53, 0, 0], [0, 6.56, -1.93], [0, -0.19, 2.22]]}, {"site": "Sb2", "mean": 4.52, "tensor": [[7.06, 0, 0], [0, 4.16, -0.5], [0, -0.36, 2.34]]}, {"site": "Sb3", "mean": 4.55, "tensor": [[6.78, 0, 0], [0, 4.34, -0.68], [0, -0.54, 2.52]]}, {"site": "Sb4", "mean": 4.96, "tensor": [[6.1, 0, 0], [0, 6.9, -1.31], [0, 0.19, 1.88]]}, {"site": "Se1", "mean": -2.71, "tensor": [[-3.62, 0, 0], [0, -3.14, -1.23], [0, -0.01, -1.37]]}, {"site": "Se2", "mean": -3.07, "tensor": [[-3.79, 0, 0], [0, -3.74, 1.24], [0, 0.96, -1.67]]}, {"site": "Se3", "mean": -2.92, "tensor": [[-3.53, 0, 0], [0, -3.48, 0.99], [0, 0.88, -1.75]]}, {"site": "S1", "mean": -3.68, "tensor": [[-5.31, 0, 0], [0, -4.22, -0.26], [0, -0.28, -1.5]]}, {"site": "S2", "mean": -3.41, "tensor": [[-5.01, 0, 0], [0, -3.89, 0.03], [0, -0.33, -1.33]]}, {"site": "S3", "mean": -3.01, "tensor": [[-4.21, 0, 0], [0, -3.48, -1.34], [0, 0.01, -1.35]]}], "infrared_active_frequencies_cm-1": [31, 38, 42, 44, 44, 53, 61, 61, 61, 65, 68, 69, 82, 85, 92, 97, 111, 112, 115, 116, 117, 119, 123, 132, 148, 148, 161, 163, 179, 182, 183, 195, 196, 206, 207, 213, 215, 215, 218, 244, 248, 265, 271, 281, 284, 300, 312], "permittivity_that_each_adds": [0.12, 9.32, 9.71, 0.06, 0.0, 5.69, 2.78, 0.05, 0.27, 0.14, 12.6, 0.04, 0.02, 17.4, 0.01, 0.07, 2.15, 0.0, 0.82, 0.09, 0.0, 0.88, 0.0, 0.23, 0.05, 0.07, 0.04, 0.0, 0.03, 1.36, 0.27, 0.22, 0.01, 1.1, 0.01, 0.01, 0.12, 0.07, 0.08, 0.12, 0.02, 0.49, 0.0, 0.0, 0.02, 0.11, 0.0], "other_optical_frequencies_cm-1": [21, 41, 55, 61, 91, 118, 132, 183, 205, 220], "highest_polar_longitudinal_frequency_cm-1": 312}, "ground_state": {"method": "r²SCAN+rVV10", "program": "dft", "energy_above_hull_meV_per_atom": 7, "magnetic_order": "none"}, "notes_on_the_results": {"notes": ["The least direct gap is only 1.26 eV in r²SCAN, whose gaps are usually too narrow, so the electronic permittivity and the figures that follow from it may be too large. In our tests r²SCAN's ε∞ was 7% above measurement in GaAs, but 29% in Cu₂O, whose band edge has d states.", "Of the 66.7 that the ions add to the mean permittivity, 17.4 comes from the vibration at 85 cm⁻¹ (kinetic energy 57% Se and 38% Sb), 12.6 from that at 68 cm⁻¹ (57% Sb, 23% Se and 20% S) and 9.71 from that at 42 cm⁻¹ (57% Sb and 38% Se). The lowest vibration that adds 0.1 or more is at 31 cm⁻¹ (68% Sb and 25% Se), and adds 0.12. The polar vibrations' mean frequency, weighted by what each adds and taken over inverse squares, is 57 cm⁻¹.", "The lowest optical vibration's kinetic energy is 72% Sb and 21% Se, and the highest one's 81% S and 17% Sb."]}, "run_times": {"this_property": ["r²SCAN+rVV10 finite-difference Γ-point phonons with their ground state, 2 runs (20 atoms): 5.9 min (40 k-points) and 22 min (162 k-points) on 16 vCPUs (AMD EPYC).", "r²SCAN DFPT permittivity and Born charges with their ground state (20 atoms, 40 k-points, 160-point k-mesh for the density and further k-points of its own for the field's response): 30 min on 4 vCPUs (Intel Xeon Platinum 8375C).", "Together these used 9.6 vCPU-hours."]}}